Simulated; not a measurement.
{"formula": "Ca3Cr3N5", "space_group": "P-1", "property": "electric field gradients and quadrupole couplings", "method": {"name": "r²SCAN", "program": "dft", "known_error": "In our tests on 74 crystals, none a known magnet or with a U, 83 quadrupole couplings lay typically 10% from the measured ones, but small ones can be far off, and in four salts with nearly degenerate d orbitals Fe's Mössbauer splittings were mostly 1.6 to 3 times too large."}, "notes": ["The gradients are for atoms at rest. Vzz is the tensor's principal value of largest size. A coupling is the size of eQVzz/h, for the isotope's tabulated quadrupole moment Q (Stone, IAEA, INDC(NDS)-0833, 2021). A site's number counts its element's sites in the structure's order.", "The gradients are those of the magnetic state, whose order, uneven filling of the orbitals or slight distortion can give a site a gradient or an asymmetry that the structure's symmetry forbids. Where it makes a site's atoms differ, the largest is given. An NQR line leaves out the hyperfine field of that order, which would split it.", "The remaining notes are on the crystal's structure and ground state.", "r²SCAN can give a metal moments that are too large, or that the real one lacks, and can choose the wrong order.", "r²SCAN puts the magnetic metals Cr, Fe and Co too low in energy beside many of their compounds, so this crystal's energy above the hull may be too high."], "caution": "Some of these results are doubtful; see the notes after them.", "values": {"sites": {"Ca1": {"Vzz_1e21_V_per_m2": 4.48, "asymmetry": 0.44, "isotope": "43Ca", "quadrupole_coupling_size_MHz": 4.42, "highest_NQR_line_MHz": 0.927}, "Ca2": {"Vzz_1e21_V_per_m2": 2.61, "asymmetry": 0.96, "isotope": "43Ca", "quadrupole_coupling_size_MHz": 2.58, "highest_NQR_line_MHz": 0.498}, "Ca3": {"Vzz_1e21_V_per_m2": 5.26, "asymmetry": 0.25, "isotope": "43Ca", "quadrupole_coupling_size_MHz": 5.19, "highest_NQR_line_MHz": 1.11}, "Cr1": {"Vzz_1e21_V_per_m2": 3.37, "asymmetry": 0.3, "isotope": "53Cr", "quadrupole_coupling_size_MHz": 12.2, "highest_NQR_line_MHz": 6.21}, "Cr2": {"Vzz_1e21_V_per_m2": 3.76, "asymmetry": 0.47, "isotope": "53Cr", "quadrupole_coupling_size_MHz": 13.6, "highest_NQR_line_MHz": 7.07}, "Cr3": {"Vzz_1e21_V_per_m2": 1.99, "asymmetry": 0.58, "isotope": "53Cr", "quadrupole_coupling_size_MHz": 7.2, "highest_NQR_line_MHz": 3.79}, "N1": {"Vzz_1e21_V_per_m2": 1.75, "asymmetry": 0.29, "Vzz_axis": "at 86° to its shortest bond (to Cr)", "isotope": "14N", "quadrupole_coupling_size_MHz": 0.863, "highest_NQR_line_MHz": 0.71}, "N2": {"Vzz_1e21_V_per_m2": 0.81, "asymmetry": 0.73, "Vzz_axis": "at 59° to its shortest bond (to Cr)", "isotope": "14N", "quadrupole_coupling_size_MHz": 0.401, "highest_NQR_line_MHz": 0.374}, "N3": {"Vzz_1e21_V_per_m2": -2.15, "asymmetry": 0.4, "Vzz_axis": "at 14° to its shortest bond (to Cr)", "isotope": "14N", "quadrupole_coupling_size_MHz": 1.06, "highest_NQR_line_MHz": 0.903}, "N4": {"Vzz_1e21_V_per_m2": 1.63, "asymmetry": 0.51, "Vzz_axis": "at 70° to its shortest bond (to Cr)", "isotope": "14N", "quadrupole_coupling_size_MHz": 0.804, "highest_NQR_line_MHz": 0.705}, "N5": {"Vzz_1e21_V_per_m2": 1.5, "asymmetry": 0.64, "Vzz_axis": "at 90° to its shortest bond (to Cr)", "isotope": "14N", "quadrupole_coupling_size_MHz": 0.741, "highest_NQR_line_MHz": 0.673}}}, "structure": {"cell": {"a": 5.682, "b": 6.9, "c": 8.255, "alpha": 107.7, "beta": 104.54, "gamma": 96.08}, "sites": [["Ca", "2i", 0.1549, 0.1654, 0.2025], ["Ca", "2i", 0.1659, 0.3645, 0.8818], ["Ca", "2i", 0.3153, 0.924, 0.6081], ["Cr", "2i", 0.2063, 0.4594, 0.5674], ["Cr", "2i", 0.3748, 0.6215, 0.2947], ["Cr", "2i", 0.4011, 0.8191, 0.9693], ["N", "2i", 0.1034, 0.5665, 0.3765], ["N", "2i", 0.26, 0.032, 0.9031], ["N", "2i", 0.2595, 0.7252, 0.1085], ["N", "2i", 0.3397, 0.2117, 0.511], ["N", "2i", 0.4632, 0.6073, 0.7939]], "relaxed_in": "r²SCAN", "starting_structure": "a calculated one from the Materials Project"}, "ground_state": {"method": "r²SCAN", "program": "dft", "energy_above_hull_meV_per_atom": 110, "magnetic_order": "antiferromagnetic"}, "notes_on_the_results": {"notes": ["By Löwdin's projections, N1's p orbital along the axis of Vzz holds 1.40 electrons, and the two across it 1.41 each on average; N3's p orbital along the axis of Vzz holds 1.40 electrons, and the two across it 1.39 each on average; N4's p orbital along the axis of Vzz holds 1.39 electrons, and the two across it 1.43 each on average. These counts move charge from anions to cations, so they compare only between sites with like neighbours, and to about 0.03 electron. In our tests an imbalance of under 0.2 electron followed the gradient poorly.", "At Ca1, Ca2, Ca3, Cr1, Cr2 and Cr3, a coarser mesh of k-points may change the gradient by up to a quarter, or by 0.04 × 10²¹ V/m² where it is small.", "Where the asymmetry is near 1, Vzz's sign and axis say little.", "The remaining notes are on the crystal's structure and ground state.", "Without a U, r²SCAN may turn an insulating nitride with moments into a metal: in our tests HSE06 opened a gap of over 0.3 eV in 12 of 40 such metals."]}, "run_times": {"this_property": ["r²SCAN single point with electric field gradients, 2 runs (22 atoms, spin-polarised): 4.8 min (330 k-points) and 7.8 min (693 k-points) on 16 vCPUs (AMD EPYC).", "r²SCAN single point (22 atoms, 330 k-points, spin-polarised): 6.1 min on 16 vCPUs (AMD EPYC).", "Together these used 5.0 vCPU-hours."]}}